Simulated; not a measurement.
{"formula": "LiGaV4O8", "space_group": "I-4", "property": "Bader charges", "method": {"name": "r²SCAN+U (U = 1 eV on V), with Bader's analysis of the density", "program": "our DFT code", "known_error": "In our tests on over 100 crystals, our DFT code's and VASP's mean charges of an element differed by 0.01 e in the median, and by about 0.3 e at most, in perchlorates, where our DFT code's match a calculation with all the electrons."}, "notes": ["A Bader charge is not an oxidation state: in a salt it's usually smaller, and in an alloy it also counts how the atoms share the space.", "Our own script averages the atoms' charges, and gives any maximum of the density on a bond between two like atoms of a non-metal or metalloid to those atoms.", "The remaining notes are on the crystal's structure and ground state.", "In our tests on oxides, the gap in r²SCAN with a U missed measured ones by 0.5 eV on average, and was about as often too wide as too narrow.", "r²SCAN+U can choose the wrong magnetic order, or give one to a crystal that really has none.", "With a U, an order of the d orbitals can distort a crystal far more than it really does."], "values": {"mean_charges_e": {"Li": 0.9, "Ga": 1.95, "V": 1.92, "O": -1.31}, "mean_basin_volumes_Å3": {"Li": 3.0, "Ga": 9.1, "V": 7.8, "O": 12.7}}, "structure": {"cell": {"a": 5.921, "c": 8.261}, "sites": [["Li", "2a", 0, 0, 0], ["Ga", "2c", 0, 0.5, 0.25], ["V", "8g", 0.0002, 0.2564, 0.6296], ["O", "8g", 0.0054, 0.2408, 0.3806], ["O", "8g", 0.009, 0.7306, 0.8646]], "relaxed_in": "r²SCAN+U (U = 1 eV on V)", "starting_structure": "a guess, made by putting other elements into another crystal's structure, and relaxing or resizing it with learned potentials"}, "ground_state": {"method": "r²SCAN+U", "program": "our DFT code", "energy_above_hull_meV_per_atom": 3, "magnetic_order": "antiferromagnetic"}, "notes_on_the_results": {"notes": ["The remaining notes are on the crystal's structure and ground state.", "The crystal's relaxation began in space group F-43m with 14 atoms in the primitive cell, and didn't keep that symmetry."]}, "run_times": {"this_property": ["Our DFT code, r²SCAN+U single point with Bader charges (28 atoms, 150 k-points, spin-polarised): 1.7 min on 16 vCPUs (Intel Xeon)."]}}